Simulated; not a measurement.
{"series": "Core levels after a step on α-cristobalite SiO₂(101) with 4.9 single silanols per nm²: first MEt₃ binds at O–H and loses Et as C₂H₆; and in this step H₂O replaces the grafted group's Et with OH, releasing C₂H₆", "what_changes": "the central atom M", "about": "These values are gathered from the members' own records, and the series may have further members that aren't given here. A pair of members is compared in the methods that have both. The methods disagree on it if two put it in opposite orders, each by more than any stated margin, and it's otherwise too close to tell if one is within that margin. Signs are counted likewise. A percentage is null where the mean size is within the margin. Agreement between methods doesn't show that they're right.", "quantities": [{"quantity": "O 1s binding energy from the clean face's vacuum level, in eV", "methods_and_checks": ["Plane-wave PAW DFT in VASP 6.6.1, as the difference of total energies with and without a core hole, corrected on a surface for the hole's periodic images. Each functional takes the same structure, which r²SCAN+rVV10 in our DFT code relaxed, mostly from a learned potential's proposal. Each element's binding energies are tied to one measured line, so the functionals' agreement on their size shows little, and it's their changes between members that test them. The runs have a frozen core, and on our test molecules r²SCAN's 2p shifts of Al, Si, P and S were on average 6 to 7% larger than all-electron PySCF's, by up to 0.6 eV, and some metals' were off by as large a share or more. A small shift whose initial- and final-state parts nearly cancel can be off by a larger one. A member with unlike atoms of an element gives the sort that its note names. Unless the quantity names an element, that atom can be of another element from one member to the next, as the one that binds comes first. Outside metals each face has its own zero, its vacuum level, so a change of binding energy between faces includes that of their potentials, and spectra wouldn't show it as it stands. Members can differ in their site and coverage, and their own records have the known errors."], "members": [{"member": "Al", "note": "1s of O in C2H6AlO, bonded to H and Al; its sort is unchecked against measurements", "r²SCAN": 537.68, "HSE06": 537.63, "PBEsol": 537.69}, {"member": "Ga", "note": "1s of O in C2H6GaO, bonded to H and Ga; its sort is unchecked against measurements", "r²SCAN": 537.64, "HSE06": 537.61, "PBEsol": 537.68}], "agreement": {"margin": 0.1, "all methods": {"on_each_member's_sign": {"agree": 2, "disagree": 0}, "on_each_pair's_order": {"agree": 0, "disagree": 0, "too_close_to_tell": 1}}, "HSE06 against r²SCAN": {"on_each_member's_sign": {"agree": 2, "disagree": 0}, "on_each_pair's_order": {"agree": 0, "disagree": 0, "too_close_to_tell": 1}, "mean_difference": -0.04, "mean_absolute_difference_as_percent_of_the_mean_size": 0.0, "mean_absolute_difference_in_changes_between_members_as_percent_of_their_mean_size": null}, "PBEsol against r²SCAN": {"on_each_member's_sign": {"agree": 2, "disagree": 0}, "on_each_pair's_order": {"agree": 0, "disagree": 0, "too_close_to_tell": 1}, "mean_difference": 0.025, "mean_absolute_difference_as_percent_of_the_mean_size": 0.0, "mean_absolute_difference_in_changes_between_members_as_percent_of_their_mean_size": null}}}, {"quantity": "C 1s binding energy from the clean face's vacuum level, in eV", "methods_and_checks": ["Plane-wave PAW DFT in VASP 6.6.1, as the difference of total energies with and without a core hole, corrected on a surface for the hole's periodic images. Each functional takes the same structure, which r²SCAN+rVV10 in our DFT code relaxed, mostly from a learned potential's proposal. Each element's binding energies are tied to one measured line, so the functionals' agreement on their size shows little, and it's their changes between members that test them. The runs have a frozen core, and on our test molecules r²SCAN's 2p shifts of Al, Si, P and S were on average 6 to 7% larger than all-electron PySCF's, by up to 0.6 eV, and some metals' were off by as large a share or more. A small shift whose initial- and final-state parts nearly cancel can be off by a larger one. A member with unlike atoms of an element gives the sort that its note names. Unless the quantity names an element, that atom can be of another element from one member to the next, as the one that binds comes first. Outside metals each face has its own zero, its vacuum level, so a change of binding energy between faces includes that of their potentials, and spectra wouldn't show it as it stands. Members can differ in their site and coverage, and their own records have the known errors."], "members": [{"member": "Al", "note": "1s of C in C2H6AlO, bonded to 2 H, C and Al; its sort is unchecked against measurements", "r²SCAN": 289.06, "HSE06": 289.13, "PBEsol": 289.19}, {"member": "Ga", "note": "1s of C in C2H6GaO, bonded to 2 H, C and Ga; its sort is unchecked against measurements", "r²SCAN": 289.98, "HSE06": 290.02, "PBEsol": 290.08}], "agreement": {"margin": 0.1, "all methods": {"on_each_member's_sign": {"agree": 2, "disagree": 0}, "on_each_pair's_order": {"agree": 1, "disagree": 0}}, "HSE06 against r²SCAN": {"on_each_member's_sign": {"agree": 2, "disagree": 0}, "on_each_pair's_order": {"agree": 1, "disagree": 0}, "mean_difference": 0.055, "mean_absolute_difference_as_percent_of_the_mean_size": 0.0, "mean_absolute_difference_in_changes_between_members_as_percent_of_their_mean_size": 3.3}, "PBEsol against r²SCAN": {"on_each_member's_sign": {"agree": 2, "disagree": 0}, "on_each_pair's_order": {"agree": 1, "disagree": 0}, "mean_difference": 0.115, "mean_absolute_difference_as_percent_of_the_mean_size": 0.0, "mean_absolute_difference_in_changes_between_members_as_percent_of_their_mean_size": 3.3}}}, {"quantity": "shift from the substrate's own line, of a surface atom that the species has changed, in eV", "methods_and_checks": ["Plane-wave PAW DFT in VASP 6.6.1, as the difference of total energies with and without a core hole, corrected on a surface for the hole's periodic images. Each functional takes the same structure, which r²SCAN+rVV10 in our DFT code relaxed, mostly from a learned potential's proposal. Each element's binding energies are tied to one measured line, so the functionals' agreement on their size shows little, and it's their changes between members that test them. The runs have a frozen core, and on our test molecules r²SCAN's 2p shifts of Al, Si, P and S were on average 6 to 7% larger than all-electron PySCF's, by up to 0.6 eV, and some metals' were off by as large a share or more. A small shift whose initial- and final-state parts nearly cancel can be off by a larger one. A member with unlike atoms of an element gives the sort that its note names. Unless the quantity names an element, that atom can be of another element from one member to the next, as the one that binds comes first. Outside metals each face has its own zero, its vacuum level, so a change of binding energy between faces includes that of their potentials, and spectra wouldn't show it as it stands. Members can differ in their site and coverage, and their own records have the known errors."], "members": [{"member": "Al", "note": "1s of surface O bonded to Si, and to Al of the species; its sort is unchecked against measurements", "r²SCAN": -1.21, "HSE06": -1.25, "PBEsol": -1.17}, {"member": "Ga", "note": "1s of surface O bonded to Si, and to Ga of the species; its sort is unchecked against measurements", "r²SCAN": -1.34, "HSE06": -1.36, "PBEsol": -1.26}], "agreement": {"margin": 0.1, "all methods": {"on_each_member's_sign": {"agree": 2, "disagree": 0}, "on_each_pair's_order": {"agree": 0, "disagree": 0, "too_close_to_tell": 1}}, "HSE06 against r²SCAN": {"on_each_member's_sign": {"agree": 2, "disagree": 0}, "on_each_pair's_order": {"agree": 1, "disagree": 0}, "mean_difference": -0.03, "mean_absolute_difference_as_percent_of_the_mean_size": 2.4, "mean_absolute_difference_in_changes_between_members_as_percent_of_their_mean_size": 15.4}, "PBEsol against r²SCAN": {"on_each_member's_sign": {"agree": 2, "disagree": 0}, "on_each_pair's_order": {"agree": 0, "disagree": 0, "too_close_to_tell": 1}, "mean_difference": 0.06, "mean_absolute_difference_as_percent_of_the_mean_size": 4.7, "mean_absolute_difference_in_changes_between_members_as_percent_of_their_mean_size": 30.8}}}]}